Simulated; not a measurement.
{"formula": "YNiCuIn", "space_group": "F-43m", "property": "orbital make-up of the electronic states", "method": {"name": "r²SCAN, with Löwdin's projections of the states", "program": "our DFT code", "known_error": "In our tests on 61 crystals, our DFT code and VASP agreed within 0.05 eV on a centre and 1 point on a share nine times in ten, but another choice of orbitals often changes a share by 10 to 60% of itself, and typically moves a centre by 0.1 eV, or by 0.3 for an early metal's d and 0.7 for a metal's p."}, "notes": ["Our DFT code projects the states on free atoms' orbitals, made orthogonal by Löwdin's method, and our own script averages over energy, so counts and shares are approximate.", "A shell's centre is the mean energy of the middle 80% of its filled states, over all its element's atoms, and its marks are the means around their 10% and 90% points. Its count includes its share of the bonds, so a formally empty shell has one too.", "Energies are from the Fermi level, and states are counted down to −12 eV, or −17 for Y 4d, In 5s and In 5p. A shell may have gaps between its marks, so its centre is a mean and needn't be a level. Weight in a distant band can pull a mark far out, and the centre too.", "Densities of states are of both spins, and are converged to about 5%, except beside narrow peaks and in dips. Those at the Fermi level are averaged over about 0.1 eV, so beside a steep edge they take in its tail.", "The rest of the states lies in shells that aren't named, such as most elements' outer s, or in no orbital, as between the atoms. Most metals' empty p shells aren't projected on, so their neighbours' counts and shares take in part of that weight.", "The d shell of Y is wide enough to take in part of the neighbours' states, so its weight in the filled states and at the Fermi level can be too high.", "These states are calculated without spin–orbit coupling, which would split In 5p."], "values": {"filled_shells": {"Y 4d": {"electrons_per_atom": 2.4, "centre_eV": -2.4, "lower_mark_eV": -5.5, "upper_mark_eV": -0.3}, "Ni 3d": {"electrons_per_atom": 8.9, "centre_eV": -1.45, "lower_mark_eV": -2.3, "upper_mark_eV": -0.7}, "Cu 3d": {"electrons_per_atom": 9.7, "centre_eV": -3.2, "lower_mark_eV": -3.7, "upper_mark_eV": -2.4}, "In 5s": {"electrons_per_atom": 1.2, "centre_eV": -6.21, "lower_mark_eV": -7.7, "upper_mark_eV": -2.5}, "In 5p": {"electrons_per_atom": 2.6, "centre_eV": -2.66, "lower_mark_eV": -4.9, "upper_mark_eV": -0.4}}, "states_at_the_fermi_level_per_eV_per_atom": 0.64, "mean_states_per_eV_per_atom_in_ranges_from_the_fermi_level": {"−1.5 to 0 eV": 1.42, "−0.3 to 0 eV": 0.62, "0 to 0.3 eV": 0.62, "0 to 1.5 eV": 0.33}, "shares_at_the_fermi_level_percent": {"Y 4d": 32, "Ni 3d": 31, "In 5p": 22, "Cu 3d": 6, "In 5s": 1, "the rest": 9}, "states_at_the_fermi_level_per_eV_per_atom_of_its_element": {"Y 4d": 0.81, "Ni 3d": 0.79, "Cu 3d": 0.15, "In 5s": 0.024, "In 5p": 0.55}}, "structure": {"cell": {"a": 6.533}, "sites": [["Y", "4a", 0, 0, 0], ["Ni", "4c", 0.25, 0.25, 0.25], ["Cu", "4d", 0.75, 0.75, 0.75], ["In", "4b", 0.5, 0.5, 0.5]], "relaxed_in": "r²SCAN", "starting_structure": "a calculated one from the Open Quantum Materials Database"}, "ground_state": {"method": "r²SCAN", "program": "our DFT code", "energy_above_hull_meV_per_atom": 100, "magnetic_order": "none"}, "notes_on_the_results": {"notes": ["Within 1.5 eV of the Fermi level the density of states, per eV and atom and averaged over about 0.1 eV, is highest (4.87) at −1.40 eV. It stays above half of that from −1.53 to −1.27 eV, which reaches beyond those 1.5 eV. Within 1.5 eV of the Fermi level it is lowest (0.19) at +0.95 eV."]}, "run_times": {"this_property": ["Our DFT code, r²SCAN single point with density of states (4 atoms, 10×10×10 k-mesh, 17×17×17 k-mesh for the density of states): 30 s on 4 vCPUs (Intel Xeon)."]}}